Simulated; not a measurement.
{"formula": "Ba2Pd6InGa", "space_group": "R-3", "property": "relaxed structure and formation energy", "method": {"name": "r²SCAN", "program": "dft", "known_error": "On alloys and other crystals with few anions or none in our tests, it missed measured formation enthalpies by 0.05 eV per atom and volumes by 1.5% on average. Its competing phases and elements may have used any of our builds. Put on one zero, their energies agreed within 0.13 meV per atom in nine of ten, but about one magnetic run in fifty ended in another state."}, "notes": ["A learned potential took the relaxation's first steps, and DFT finished it. No distortion of lower symmetry was looked for, except any that an order of spins or orbitals brings, so the crystal may be unstable against one.", "The hull is built from a list of measured and predicted phases of these elements, in the same method. Most of those were relaxed by a learned potential and then loosely by DFT, which in a few left the potential's cell as it was.", "In our tests the cohesive energies of 22 transition metals missed by 0.4 eV per atom on average, and a compound carries its elements' errors in proportion.", "Our list of phases has no other structure of this formula, so none was compared."], "caution": "Some of these results are doubtful; see the notes after them.", "structure": {"cell": {"a": 6.75, "c": 17.021}, "sites": [["Ba", "6c", 0, 0, 0.2952], ["Pd", "18f", 0.0612, 0.2617, 0.1274], ["In", "3a", 0, 0, 0], ["Ga", "3b", 0, 0, 0.5]], "relaxed_in": "r²SCAN", "before_relaxation": {"source": "a calculated one from the Alexandria database", "space_group": "R-3", "cell": {"a": 6.819, "c": 17.177}, "sites": [["Ba", "6c", 0, 0, 0.2961], ["Pd", "18f", 0.06, 0.2613, 0.1276], ["In", "3a", 0, 0, 0], ["Ga", "3b", 0, 0, 0.5]]}}, "values": {"formation_energy_eV_per_atom": -0.623, "energy_above_hull_meV_per_atom": 54, "cohesive_energy_eV_per_atom": 4.01, "band_gap_eV": 0.0, "states_at_fermi_level_per_eV_per_atom": 0.23, "unenhanced_sommerfeld_coefficient_mJ_per_K2_per_mol_of_atoms": 0.54, "density_g_per_cm3": 8.14, "volume_Å3_per_atom": 22.39, "magnetic_order": "none", "dimensions_of_bonding": 3, "is_polar": false, "nearest_neighbours_Å": {"Pd–Ga": 2.5, "Pd–In": 2.7, "Ba–Pd": 3.27}, "neighbours": {"Ba": "9 Pd (3 at 3.27, 3 at 3.31 and 3 at 3.71 Å), 1 Ga at 3.49 Å, 3 In at 3.95 Å and 3 Ba at 4.11 Å", "Pd": "1 Ga at 2.50 Å, 1 In at 2.70 Å, 5 Pd (2 at 2.76, 2 at 2.77 and 1 at 2.99 Å) and 3 Ba (1 at 3.27, 1 at 3.31 and 1 at 3.71 Å)", "In": "6 Pd at 2.70 Å and 6 Ba at 3.95 Å", "Ga": "6 Pd at 2.50 Å and 2 Ba at 3.49 Å"}, "lowest_mixture_of_other_formulas": [{"formula": "BaPd2", "space_group": "Fd-3m", "share_of_atoms": 0.4, "formation_energy_eV_per_atom": -0.648, "structure_is_from": "the Materials Project"}, {"formula": "BaPd3In2", "space_group": "P6mm", "share_of_atoms": 0.3, "formation_energy_eV_per_atom": -0.707, "structure_is_from": "our own calculations"}, {"formula": "Pd2Ga", "space_group": "Pnma", "share_of_atoms": 0.2, "formation_energy_eV_per_atom": -0.645, "structure_is_from": "the Materials Project"}, {"formula": "BaPd3Ga2", "space_group": "Imma", "share_of_atoms": 0.1, "formation_energy_eV_per_atom": -0.776, "structure_is_from": "our own calculations"}], "energy_above_that_mixture_meV_per_atom": 54}, "notes_on_the_results": {"notes": ["The states at the Fermi level are averaged over about 0.1 eV. Its bands overlap so little that this average may be what gives it most of them, so they and the Sommerfeld coefficient are only rough.", "The formation energy is relative to bcc Ba, fcc Pd (ferromagnetic in r²SCAN, unlike the real metal; the moments lower that metal by about 10 meV per Pd atom), tetragonal In and α-Ga.", "No lower state came from starting with parallel spins.", "It has no gap, as the valence and conduction bands overlap, by at least 0.20 eV."]}, "run_times": {"relaxation_and_ground_state": ["The learned potential PET-MAD, first guess at the structure, which DFT may not use (10 atoms): 12 s on 4 vCPUs (AMD EPYC).", "r²SCAN single point, 4 runs (10 atoms): from 16 s (50 k-points, spin-polarised) to 31 s (162 k-points, spin-polarised, light settings) on 4 vCPUs (Intel Xeon), summing to 87 s.", "r²SCAN single point (10 atoms, 432 k-points): 14 s on 16 vCPUs (Intel Xeon).", "r²SCAN relaxation, 2 runs (10 atoms): 9 s (98 k-points, 5 steps) and 10 s (6×6×6 k-mesh, 2 steps) on 16 vCPUs (Intel Xeon).", "r²SCAN single point with band energies, 4 runs (10 atoms, 6×6×6 k-mesh): from 16 s (bands at 74 k-points) to 44 s (bands at 590 k-points) on 16 vCPUs (Intel Xeon), summing to 1.7 min.", "Together these used 42 vCPU-minutes."]}}